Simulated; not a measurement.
{"formula": "BaPdRhO6", "space_group": "P312", "property": "magnetocrystalline anisotropy and orbital moments", "method": {"name": "r²SCAN with spin–orbit coupling, in the projected form, by second variation", "program": "dft", "known_error": "Our tests hardly cover such a crystal, and so don't give its error. r²SCAN has no unique form for spins that can tilt. On 60 random magnets with small cells, in the DFT code but with older PAW data and coarser k-meshes, the spin–orbit part in its multicollinear form, which we trust less, differed from the projected form's by a median of 21%, and had the other sign for 6. In the projected form, second variation came within 10% of self-consistent runs for 56 of the 58 of those that had both."}, "notes": ["With 4d and 5d ions we have set three insulators against measurements, whose sizes are uncertain by a factor of two or three. For SrRu₂O₆ and NaOsO₃ r²SCAN gave the measured easy axis, but a smaller size, by up to about five times, or fifteen with canting left out. For (NH₄)₂ReF₆, with rubidium standing in for its ammonium, it gave about twice the size that a powder's susceptibility suggests, and the other sign.", "The anisotropy is for 0 K, and includes the dipolar energy. We haven't tested the orbital moments against measurements.", "The remaining notes are on the crystal's structure and ground state.", "r²SCAN can choose the wrong magnetic order, or give one to a crystal that really has none."], "caution": "The crystal's structure or ground state is in some doubt; see the notes after the results.", "values": {"anisotropy_constant_MJ_per_m3": 3.99, "anisotropy_energy_meV_per_magnetic_atom": 3.4, "easy_axis": "c", "direction_is_clear_of_the_known_error": null, "orbital_moments_μB": {"spins along c": {"Pd": 0.008, "Rh": 0.019, "O": 0.009}, "spins along [1 −1 0]": {"Pd": 0.01, "Rh": 0.022, "O": 0.008}}}, "structure": {"cell": {"a": 5.203, "c": 5.758}, "sites": [["Ba", "1a", 0, 0, 0], ["Pd", "1d", "1/3", "2/3", 0.5], ["Rh", "1f", "2/3", "1/3", 0.5], ["O", "6l", 0.3794, 0.0074, 0.6867]], "relaxed_in": "r²SCAN", "starting_structure": "a calculated one from the Alexandria database"}, "ground_state": {"method": "r²SCAN", "program": "dft", "energy_above_hull_meV_per_atom": 95, "magnetic_order": "antiferromagnetic"}, "notes_on_the_results": {"notes": ["In the calculated order, spins are parallel out to 5.20 Å, and opposed in all of the Rh–Rh pairs at 5.76 Å and in all at 7.76 Å. The real crystal's pattern can be another.", "These values may be far off, even in sign, since it is an insulator whose Rh has a d orbital of the minority spin that is 62% full.", "Spin–orbit coupling is added to the collinear state by second variation. In r²SCAN the spin moments within atomic spheres are Pd ±0.11, Rh ±1.06, O ±0.22 μB. Without spin–orbit coupling, and on a rough k-mesh, the gap is about 0.4 eV.", "The easy axis comes out as c. Spins at right angles to it, along [1 −1 0], cost 3.36 meV per magnetic atom more, so K = 3.99 MJ/m³, to within about 0.03 from the k-points and their smearing.", "In meV per magnetic atom, the energy along [1 −1 0] less that along c is made of +3.39 from spin–orbit coupling in second variation and −0.03 from the dipolar fields between the atoms (without a sample's shape). Half the change in each element's spin–orbit energy is Ba +0.01, Pd +0.72, Rh +2.58, O +0.16. That splits what two elements cause together equally between them, and would add up to the first part if second order were exact.", "Orbital moments are means over a site's atoms, projected on orthogonalised (Löwdin) atomic orbitals, in second variation, and positive where parallel to the atom's spin.", "The dipolar part is summed over the spin density of the run without spin–orbit coupling. It leaves out each atom's field on itself, taking an atom to be all the points that lie nearest to it.", "In its projected form, r²SCAN sees the spin density only along the direction that is being tested, so a tilt of the spins away from that direction has no exchange field.", "The finest k-mesh has 600 points, with a smearing of 0.05 eV. The directions are compared by their free energies at that smearing. The PAW data and the cutoff, of 594 eV, are the defaults of the DFT code.", "The remaining notes are on the crystal's structure and ground state.", "Without a U, the gap in r²SCAN of a compound with moments on an open d shell can be several times too narrow.", "The ground state leaves out spin–orbit coupling, which is strong on Rh, and can change or remove the moments, and with them the order and any gap."]}, "run_times": {"this_property": ["r²SCAN single point (18 atoms, 75 k-points, spin-polarised): 12 s on 4 vCPUs (Intel Xeon).", "NumPy and SciPy, dipolar sum over the spin density: 7 s on 4 vCPUs (Intel Xeon).", "r²SCAN single point with force-theorem magnetic anisotropy, continued from the converged state (18 atoms, 75 k-points, 600-point k-mesh for the non-self-consistent bands, spin-polarised): 2.8 min on 4 vCPUs (Intel Xeon).", "Together these used 12 vCPU-minutes."]}}